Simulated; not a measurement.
{"formula": "MnTe2O5", "space_group": "P4_2/nbc", "property": "magnetocrystalline anisotropy and orbital moments", "method": {"name": "r²SCAN with spin–orbit coupling, in the projected form, by second variation, without the spins' canting", "program": "dft", "known_error": "On insulators with first-row d³ or high-spin d⁵ ions in our tests, it missed the measured anisotropy by up to 0.35 meV per magnetic atom. On eight of those in the DFT code, second variation missed by up to 0.13 meV, which was half of that crystal's measured value, and gave the wrong sign for one with a tiny anisotropy. r²SCAN has no unique form for spins that can tilt. On 60 random magnets with small cells, in the DFT code but with older PAW data and coarser k-meshes, the spin–orbit part in its multicollinear form, which we trust less, differed from the projected form's by a median of 21%, and had the other sign for 6."}, "notes": ["The anisotropy is for 0 K, and includes the dipolar energy.", "The remaining notes are on the crystal's structure and ground state.", "In our tests on oxides of divalent Mn or Ni, the gap in r²SCAN with a U was mostly too narrow, by up to 1.8 eV.", "r²SCAN+U can choose the wrong magnetic order, or give one to a crystal that really has none."], "caution": "Some of these results are doubtful; see the notes after them.", "structure": {"origin_choice": 2, "cell": {"a": 8.814, "c": 12.967}, "sites": [["Mn", "4a", 0.25, 0.25, 0], ["Mn", "4c", 0.25, 0.25, 0.25], ["Te", "16k", 0.0381, 0.5643, 0.117], ["O", "8j", 0.5537, 0.5537, 0.25], ["O", "16k", 0.0248, 0.1242, 0.952], ["O", "16k", 0.1024, 0.17, 0.3655]], "relaxed_in": "r²SCAN+U (U = 1.7 eV on Mn)", "starting_structure": "a measured one from the Crystallography Open Database"}, "values": {"anisotropy_constant_MJ_per_m3": 0.13, "anisotropy_energy_meV_per_magnetic_atom": 0.098, "easy_axis": "c", "direction_is_clear_of_the_known_error": false}, "ground_state": {"method": "r²SCAN+U", "program": "dft", "energy_above_hull_meV_per_atom": 3, "magnetic_order": "antiferromagnetic"}, "notes_on_the_results": {"notes": ["In the calculated order, spins are parallel out to 3.24 Å, and opposed in all of the Mn1–Mn1 pairs at 6.23 Å and in all of the Mn2–Mn2 pairs at 6.23 Å. An element's sites are numbered as they come in the structure. The real crystal's pattern can be another.", "Spin–orbit coupling is added to the collinear state by second variation. In r²SCAN the spin moments within atomic spheres are Mn1 ±4.35, Mn2 ±4.15, O3 ±0.05 μB. This calculation leaves out the U, so its moments and gap differ from the ground state's. Without spin–orbit coupling, and on a rough k-mesh, the gap is about 1.8 eV.", "The easy axis comes out as c. Spins at right angles to it, along a, cost 0.098 meV per magnetic atom more, so K = 0.125 MJ/m³. In our tests on insulators semilocal functionals have missed by as much as this K, so which direction is easiest is in some doubt.", "In meV per magnetic atom, the energy along a less that along c is made of −0.036 from spin–orbit coupling in second variation and +0.134 from the dipolar fields between the atoms (without a sample's shape). Half the change in each element's spin–orbit energy is Mn −0.012, Te −0.024, O −0.002. That splits what two elements cause together equally between them, and would add up to the first part if second order were exact.", "Orbital moments projected on orthogonalised (Löwdin) atomic orbitals are all under 0.002 μB.", "The dipolar part is summed over the spin density of the run without spin–orbit coupling. It leaves out each atom's field on itself, taking an atom to be all the points that lie nearest to it. With touching spheres as the atoms, it would be +0.128 meV per magnetic atom, in place of +0.134.", "In its projected form, r²SCAN sees the spin density only along the direction that is being tested, so a tilt of the spins away from that direction has no exchange field. Symmetry lets the spins cant when they lie along some of these directions. The projected form leaves out the energy of that canting, which can exceed the whole anisotropy, and reverse its sign. Second variation in the multicollinear form, which includes canting but can also give an ion a false anisotropy, above all one of spin ½, would make the whole energy along a less that along c +0.103 meV per magnetic atom, in place of +0.098.", "The finest k-mesh has 144 points, with a smearing of 0.05 eV. The directions are compared by their free energies at that smearing. The PAW data and the cutoff, of 594 eV, are the defaults of the DFT code."]}, "run_times": {"this_property": ["r²SCAN single point (64 atoms, 18 k-points, spin-polarised): 58 s on 16 vCPUs (Intel Xeon).", "NumPy and SciPy, dipolar sum over the spin density: 75 s on 16 vCPUs (Intel Xeon).", "r²SCAN single point with force-theorem magnetic anisotropy, continued from the converged state, 3 runs (64 atoms, 18 k-points, spin-polarised): from 2.7 min to 10 min (144-point k-mesh for the non-self-consistent bands) on 16 vCPUs (Intel Xeon), summing to 21 min.", "Together these used 6.3 vCPU-hours."]}}